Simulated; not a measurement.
{"formula": "Sr2ZnAsP", "space_group": "Cmc2_1", "property": "Seebeck coefficient against doping and temperature", "of": {"carriers": "holes"}, "method": {"name": "Boltzmann equation at a constant relaxation time, on HSE06's bands with spin–orbit coupling, as our own script fitted them to its levels and r²SCAN's", "program": "The DFT code and BoltzTraP2 26.3.1", "known_error": "In our only tests with gaps over 1 eV in r²SCAN, on three oxides and TiCoSb, whose gaps reach 2.2 eV, it fell short of all 14 measured coefficients, typically by a third. Our checks add no k-points between the lines that a note describes, so a value can occasionally be off by several times what they show, above all where many bands cross near an edge, as in a supercell."}, "notes": ["Each mass is that of one parabolic band with as many holes and the same conductivity or Seebeck coefficient.", "The values without an axis are for grains of all orientations side by side.", "While one sign of carrier conducts, the coefficient depends on how the relaxation time changes with energy, and not on its length. The second set of values has scattering in proportion to the density of states, which in doped crystals missed measurements by more, nearly always falling short, and sometimes had the wrong sign.", "Doping only moves the Fermi level in the static crystal's bands, which is crude at 10²¹ per cm³. Phonon drag and polarons are left out, and whether the crystal can be so doped or so heated isn't calculated."], "caution": "The crystal's structure or ground state is in some doubt; see the notes after the results.", "values": {"net_doping_per_cm3": [1e+18, 1e+19, 1e+20, 1e+21], "seebeck_coefficient_microvolt_per_K": {"300 K": [404, 218, 95, 39], "600 K": [533, 339, 174, 73], "900 K": [615, 418, 237, 101]}, "seebeck_coefficient_with_scattering_by_density_of_states_microvolt_per_K": {"300 K": [333, 149, 31, 6], "600 K": [438, 244, 83, 13], "900 K": [508, 312, 133, 27]}, "seebeck_coefficient_by_axis_microvolt_per_K": {"a": {"300 K": [396, 209, 84, 37], "600 K": [519, 325, 163, 71], "900 K": [603, 407, 227, 102]}, "b": {"300 K": [415, 231, 107, 29], "600 K": [545, 350, 178, 59], "900 K": [615, 418, 231, 87]}, "c": {"300 K": [426, 240, 111, 54], "600 K": [568, 374, 205, 89], "900 K": [652, 455, 270, 113]}}, "conductivity_over_relaxation_time_1e18_per_ohm_m_s": {"300 K": [0.064, 0.6, 4.7, 31], "600 K": [0.05, 0.49, 4.3, 29], "900 K": [0.041, 0.4, 3.8, 27]}, "conductivity_over_relaxation_time_by_axis_1e18_per_ohm_m_s": {"a": {"300 K": [0.12, 1.2, 8.1, 46], "600 K": [0.088, 0.86, 7.1, 44], "900 K": [0.068, 0.67, 6.1, 41]}, "b": {"300 K": [0.044, 0.42, 3.9, 23], "600 K": [0.038, 0.38, 3.6, 22], "900 K": [0.032, 0.32, 3.0, 20]}, "c": {"300 K": [0.023, 0.23, 2.2, 23], "600 K": [0.022, 0.22, 2.2, 22], "900 K": [0.022, 0.22, 2.2, 20]}}, "undoped_seebeck_coefficient_microvolt_per_K": {"900 K": -288}, "undoped_seebeck_coefficient_with_scattering_by_density_of_states_microvolt_per_K": {"900 K": -560}, "undoped_seebeck_coefficient_by_axis_microvolt_per_K": {"a": {"900 K": -304}, "b": {"900 K": 122}, "c": {"900 K": -518}}, "undoped_conductivity_over_relaxation_time_1e18_per_ohm_m_s": {"900 K": 0.0006}, "undoped_conductivity_over_relaxation_time_by_axis_1e18_per_ohm_m_s": {"a": {"900 K": 0.00099}, "b": {"900 K": 0.00031}, "c": {"900 K": 0.00049}}, "undoped_carriers_of_each_sign_per_cm3": {"900 K": 5100000000000000.0}, "fermi_level_below_the_valence_band_top_eV": {"300 K": [-0.06, 0.01, 0.12, 0.35], "600 K": [-0.18, -0.06, 0.09, 0.34], "900 K": [-0.34, -0.16, 0.04, 0.31]}, "conductivity_mass_in_electron_masses": {"300 K": [0.44, 0.47, 0.6, 0.92], "600 K": [0.57, 0.58, 0.66, 0.96], "900 K": [0.69, 0.7, 0.75, 1.0]}, "seebeck_mass_in_electron_masses": {"300 K": [0.5, 0.52, 0.73, 1.3], "600 K": [0.68, 0.69, 0.83, 1.2], "900 K": [0.85, 0.86, 0.94, 1.2]}, "highest_power_factor_over_relaxation_time_1e10_W_per_m_K2_s": {"300 K": 4.8, "600 K": 16, "900 K": 29}, "doping_at_that_power_factor_per_cm3": {"300 K": 8e+20, "600 K": 6e+20, "900 K": 6e+20}, "seebeck_coefficient_at_that_power_factor_microvolt_per_K": {"300 K": 43, "600 K": 93, "900 K": 128}, "with_a_coefficient_of_at_least_100_microvolt_per_K": {"highest_power_factor_over_relaxation_time_1e10_W_per_m_K2_s": {"300 K": 4.1, "600 K": 16}, "doping_at_that_power_factor_per_cm3": {"300 K": 8e+19, "600 K": 5e+20}, "seebeck_coefficient_at_that_power_factor_microvolt_per_K": {"300 K": 101, "600 K": 101}}, "gap_of_these_bands_eV": 1.43}, "structure": {"cell": {"a": 4.272, "b": 16.475, "c": 7.34}, "sites": [["Sr", "4a", 0, 0.0316, 0], ["Sr", "4a", 0, 0.2026, 0.3164], ["Zn", "4a", 0, 0.4063, 0.1376], ["As", "4a", 0, 0.1667, 0.7267], ["P", "4a", 0, 0.4394, 0.7967]], "relaxed_in": "r²SCAN+rVV10", "starting_structure": "a calculated one from the Open Quantum Materials Database"}, "ground_state": {"method": "r²SCAN+rVV10", "program": "dft", "energy_above_hull_meV_per_atom": 9, "magnetic_order": "none"}, "notes_on_the_results": {"notes": ["The bands are r²SCAN's, corrected by a fit to HSE06's own levels at 42 k-points. Near the edges the fit misses a point that is left out of it by about 4 meV, on average.", "The bands have a gap of 1.43 eV, against a gap of 1.11 eV in r²SCAN with spin–orbit coupling.", "Within 0.3 eV of their top, the valence bands have maxima at Γ (one valley), at Γ (one valley, 0.12 eV lower) and at Γ (one valley, 0.27 eV lower).", "The sums count the calculated bands' states within 1.2 eV of the band edges, with BoltzTraP2's limit on the Fermi function's argument (fd._FD_XMAX) set to 60. For the second set, our script finds the mean squared velocity at each energy in bins of 0.005 meV, on up to eight randomly shifted k-meshes.", "BoltzTraP2 interpolated the bands from 333 k-points that symmetry leaves distinct, and misses further points near the edges by about 1 meV. The crystal's lattice planes lie up to 8.2 Å apart, so each k-point near a band edge was put on a line of 16 across the zone, at right angles to those planes. As a check, the sums were repeated with lines of half as many, and with a Fourier series that is smoother from one line to the next, each time with other random shifts. That changes the given tables of Seebeck coefficients and conductivities by 1% or less, with a coefficient's size taken as at least 86 μV/K and at most 500.", "The undoped values hang on the gap, and the coefficient above all on the assumption that electrons and holes have the same relaxation time. At 900 K they hold only for a perfect crystal, since a real one's defects can outnumber so few carriers. At 300 and 600 K so few carriers cross the gap that they aren't given.", "The highest power factor is sought among the dopings of 10¹⁷ to 10²¹ per cm³ that give the coefficient the carriers' own sign, and leave the Fermi level within 0.5 eV of the gap. At 300 and 600 K its coefficient is under 100 μV/K in size, so the carriers' own conduction of heat would leave a poor thermoelectric.", "The remaining notes are on the crystal's structure and ground state.", "Another structure of this formula, one from OQMD in space group Cmc2_1 too but with its atoms arranged differently, lies 9 meV per atom below the crystal.", "At its size, the gap in r²SCAN+rVV10 is typically 20 to 40% too narrow, by our tests, and can be under half the real one."]}, "run_times": {"this_property": ["r²SCAN single point, 2 runs (10 atoms): 12 s (40 k-points) and 18 s (160 k-points) on 4 vCPUs (AMD EPYC).", "r²SCAN single point with band energies, 2 runs (10 atoms, 40 k-points): 11 s (bands at 8 k-points) and 24 s (bands at 66 k-points) on 4 vCPUs (AMD EPYC).", "r²SCAN+SOC single point with band energies, 5 runs (10 atoms, 40 k-points): from 9 s (bands at 5 k-points) to 53 s (bands at 54 k-points) on 16 vCPUs, summing to 2.7 min.", "r²SCAN+SOC single point with band energies (10 atoms, 40 k-points, bands at 4 k-points): 54 s on 4 vCPUs (Intel Xeon).", "Gaussian-process model of a hybrid's correction to the bands, 3 runs: 2 s each on 4 vCPUs (AMD EPYC), summing to 6 s.", "HSE06+SOC single point with band energies, 3 runs (10 atoms, 36 k-points, light settings): from 1.8 min to 4.8 min (both of those: bands at 9 k-points) on 16 vCPUs, summing to 9.0 min.", "r²SCAN+SOC single point with band energies, 2 runs (10 atoms, 40 k-points, bands at 103 k-points): 1.7 to 2.4 min each on 16 vCPUs (Intel Xeon).", "BoltzTraP2, band interpolation and Boltzmann transport, 3 runs (10 atoms, 18 bands): from 19 s to 67 s (both of those: 333 irreducible k-points) on 4 vCPUs, summing to 1.9 min.", "BoltzTraP2, band interpolation and search for valleys (10 atoms, 18 bands, 133 irreducible k-points): 16 s on 4 vCPUs (Intel Xeon).", "Together these used 4.5 vCPU-hours."]}}